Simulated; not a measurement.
{"formula": "Ba2Te3", "space_group": "P-1", "property": "relaxed structure and formation energy", "method": {"name": "r²SCAN+rVV10", "program": "dft", "known_error": "On compounds with a large volume per atom in our tests, it missed measured formation enthalpies by 0.06 eV per atom and volumes by 1.7% on average. Its competing phases and elements may have used any of our builds. Put on one zero, their energies agreed within 0.13 meV per atom in nine of ten, but about one magnetic run in fifty ended in another state."}, "notes": ["A learned potential took the relaxation's first steps, and DFT finished it. No distortion of lower symmetry was looked for, except any that an order of spins or orbitals brings, so the crystal may be unstable against one.", "The values with spin–orbit coupling rest on a further run, with no atom moved. All the others leave it out.", "The hull is built from a list of measured and predicted phases of these elements, in the same method. Most of those were relaxed by a learned potential and then loosely by DFT, which in a few left the potential's cell as it was.", "A label such as Te1 counts that element's sites, in the structure's order.", "The formation energy is relative to bcc Ba and trigonal Te.", "Our list of phases has no other structure of this formula, so none was compared.", "Without spin–orbit coupling, a narrow gap in r²SCAN+rVV10 of a compound of Sb, Te, Hg or Tl can be too wide as well as too narrow."], "structure": {"cell": {"a": 5.289, "b": 5.881, "c": 7.133, "alpha": 84.03, "beta": 78.66, "gamma": 73.53}, "sites": [["Ba", "2i", 0.3325, 0.2874, 0.2334], ["Te", "1a", 0, 0, 0], ["Te", "2i", 0.3014, 0.3077, 0.7226]], "relaxed_in": "r²SCAN+rVV10", "before_relaxation": {"source": "a calculated one from the Alexandria database", "space_group": "P-1", "cell": {"a": 5.335, "b": 5.972, "c": 7.198, "alpha": 84.67, "beta": 79.17, "gamma": 73.74}, "sites": [["Ba", "2i", 0.3373, 0.2849, 0.2351], ["Te", "1a", 0, 0, 0], ["Te", "2i", 0.2953, 0.3076, 0.7265]]}}, "values": {"formation_energy_eV_per_atom": -1.633, "energy_above_hull_meV_per_atom": 72, "cohesive_energy_eV_per_atom": 4.03, "band_gap_eV": 1.06, "gap_is_direct": true, "least_direct_gap_eV": 1.06, "density_g_per_cm3": 5.24, "volume_Å3_per_atom": 41.67, "magnetic_order": "none", "formation_energy_with_spin_orbit_eV_per_atom": -1.627, "band_gap_with_spin_orbit_eV": 1.03, "least_direct_gap_with_spin_orbit_eV": 1.03, "dimensions_of_bonding": 3, "is_polar": false, "nearest_neighbours_Å": {"Te–Te": 3.06, "Ba–Te": 3.47}, "neighbours": {"Ba": "7 Te at 3.47 to 3.67 Å [1 more Te at 4.35 Å]", "Te1": "2 Te at 3.06 Å (180° apart) and 4 Ba (2 at 3.48 and 2 at 3.60 Å)", "Te2": "1 Te at 3.06 Å and 5 Ba at 3.47 to 3.67 Å"}, "lowest_mixture_of_other_formulas": [{"formula": "BaTe2", "space_group": "I4/mcm", "share_of_atoms": 0.6, "formation_energy_eV_per_atom": -1.433, "structure_is_from": "the Materials Project"}, {"formula": "BaTe", "space_group": "Fm-3m", "share_of_atoms": 0.4, "formation_energy_eV_per_atom": -2.114, "structure_is_from": "the Materials Project"}], "energy_above_that_mixture_meV_per_atom": 72}, "notes_on_the_results": {"notes": ["Through its 7 Te, Ba shares a face with 1 Ba, edges with 7 Ba, and corners with 8 Ba.", "The relaxed crystal is itself among the listed phases, one from Alexandria.", "No moments survive from a start with parallel spins.", "The band gap is direct, at the zone-boundary point k = (0.5, 0, 0). Here k is in the reciprocal axes of the conventional cell."]}, "run_times": {"relaxation_and_ground_state": ["The learned potential PET-MAD, first guess at the structure, which DFT may not use (5 atoms): 9 s on 4 vCPUs (Intel Xeon).", "r²SCAN+rVV10 single point, 2 runs (5 atoms): 7 s (36 k-points) and 15 s (60 k-points, spin-polarised) on 4 vCPUs (AMD EPYC).", "r²SCAN+rVV10 relaxation, 2 runs (5 atoms): 8 s (210 k-points, 2 steps) and 11 s (60 k-points, 7 steps) on 16 vCPUs (AMD EPYC).", "r²SCAN+rVV10 single point with band energies (5 atoms, 60 k-points, bands at 186 k-points): 9 s on 16 vCPUs (AMD EPYC).", "r²SCAN+rVV10 single point with band energies, 2 runs (5 atoms, 60 k-points): 14 s (bands at 30 k-points) and 21 s (bands at 68 k-points) on 4 vCPUs (AMD EPYC).", "r²SCAN+rVV10+SOC single point with band energies (5 atoms, 36 k-points, bands at 13 k-points): 6 s on 16 vCPUs (AMD EPYC).", "Together these used 13 vCPU-minutes."]}}